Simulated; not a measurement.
{"formula": "ErZn2", "space_group": "Imma", "property": "optical response and colour of a metal", "method": {"name": "r²SCAN", "program": "our DFT code", "known_error": "In our tests on 21 metals, its reflectance near 633 nm missed the measured one by 4 percentage points in the median, but by 19 to 28 in copper, TiN and AuAl₂, and in an earlier test by 38 in VN."}, "notes": ["The spectrum is that of independent particles, without local fields or spin–orbit coupling. The free electrons' damping isn't calculated, but taken as 0.1 eV. The transitions between bands are smeared by 0.1 eV, and their lifetimes, which would smooth peaks and dips, are left out.", "A reflectance is a flat surface's at normal incidence, and the colour is that of its mirror reflection in daylight. They and ε are means over polarisations. The film is free-standing and has that mean ε, and the sunlight is AM1.5G. The sphere is far smaller than the wavelength, and a value for a range is a mean over photon energy.", "The 4f electrons of Er are held in the core, so every transition from or to them is missing.", "The lowest plasmon is taken as the first energy at which ε₁ rises through zero with an ε₂ under 2, or under 5 if that zero is sharp. The strongest peak of energy loss can lie far higher. Over 8 eV ε₁ often grazes zero, so the plasmon can be many eV wide, and another zero could have counted. Its energy hasn't been tested against measurement.", "The remaining notes are on the crystal's structure and ground state.", "Er is calculated as trivalent, with its 4f electrons held in the core, so their moment and levels are left out. Its PAW file is pslibrary's, regenerated with an added f projector that was set by agreement with VASP."], "caution": "The crystal's structure or ground state is in some doubt; see the notes after the results.", "values": {"unscreened_plasma_energy_of_free_electrons_eV": 4.39, "least_unscreened_plasma_energy_over_polarisations_eV": 3.9, "polarisation_of_plasmon_and_onset": "along a", "lowest_plasmon_eV": 13.53, "interband_onset_eV": null, "reflectance_percent": {"450 nm": 43, "550 nm": 55, "633 nm": 58, "650 nm": 61}, "permittivity_at_633_nm": {"ε1": -7.4, "ε2": 13}, "interband_ε2": {"0.5 eV": 57, "0.75 eV": 59, "1 eV": 44, "1.25 eV": 24, "1.5 eV": 20, "2 eV": 12, "3 eV": 8.0, "5 eV": 8.8}, "plasmonic_quality_−ε1/ε2_at_633_nm": 0.59, "colour_CIELAB": {"L*": 78, "a*": 1, "b*": 11, "C*": 11}, "sunlight_absorbed_by_an_opaque_piece_percent": 37, "daylight_through_a_10_nm_film_percent": 38, "width_of_hyperbolic_range_eV": 0.0, "absorption_of_a_small_sphere_in_water_um2_per_um3": {"400 to 700 nm": 25, "700 to 1350 nm": 5.3}, "mean_interband_ε2_from_800_to_2500_nm": 40}, "structure": {"cell": {"a": 4.389, "b": 6.957, "c": 7.489}, "sites": [["Er", "4e", 0, 0.25, 0.0277], ["Zn", "8h", 0, 0.0415, 0.666]], "relaxed_in": "r²SCAN", "starting_structure": "a calculated one from the Materials Project"}, "ground_state": {"method": "r²SCAN", "program": "our DFT code", "energy_above_hull_meV_per_atom": 0, "magnetic_order_without_4f_moments": "none"}, "notes_on_the_results": {"notes": ["The free electrons' plasma energy is 4.39 eV (5.0 along a, 4.2 along b and 3.9 along c). The plasmon is given for light polarised along a, where the crystal conducts best. That polarisation's ε₁ first rises through zero at 2.48 eV, but with an ε₂ of 7.1 that is too damped to count as a plasmon. The lowest zero that is sharp, or has little loss, is the plasmon at 13.53 eV.", "Up to 8 eV, the mean ε₂ of the transitions between bands has a local peak of 12 at 4.7 eV. For light polarised along a, the ε₂ of the transitions between bands is already over 1 at 0.3 eV, the lowest energy that is looked at, so no onset is given. A clear window, in which it stays under 1 just above the plasmon, is looked for only where the plasmon lies under 5 eV.", "At 633 nm, by axis, ε is −2.4 + 7.6i along a, −12 + 17i along b and −7.7 + 13i along c. Depending on the polarisation, it reflects 46% along a, 68% along b and 61% along c, a contrast of 22 points.", "The absorption of a small sphere of it in water has no strong, clear peak between 0.5 and 5 eV, but rises to 62 μm² per μm³ by 5 eV. The sphere's plasmon needs ε₁ near −3.5 and a small ε₂.", "From 2.49 eV to 3.91 eV, ε₁ is negative for one polarisation and positive for another, and that is the widest of several such stretches. But to count as hyperbolic it has to be larger in size than ε₂ in both, and no such range is 0.05 eV wide. Within that stretch it comes nearest at 3.03 eV, where ε is 3.0 + 7.7i along a, −3.0 + 7.7i along b and −1.7 + 8.6i along c.", "The remaining notes are on the crystal's structure and ground state.", "Learned potentials relaxed some other structures of this formula and put them higher, and DFT didn't calculate them, so one may still be lower."]}, "run_times": {"this_property": ["Our DFT code, r²SCAN single point with independent-particle optics (6 atoms, 576 k-points, 44 empty bands): 20 min on 4 vCPUs (Intel Xeon Platinum 8259CL)."]}}